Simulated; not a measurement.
{"material": "monolayer WSe₂ on Tl(10-10)", "family": "contacts to monolayer semiconductors", "design": {"channel": "WSe2", "contact": "Tl", "face": "(10-10)"}, "system": "monolayer WSe₂ on Tl(10-10)", "channel": "WSe₂", "contact": "Tl", "contact_structure": "hcp", "contact_face": "(10-10)", "method": "One unstrained sheet on a slab of the contact, relaxed in r²SCAN+rVV10 by our DFT code, with 0.1 eV of Gaussian smearing, from a structure that the learned potential PET-MAD had chosen and relaxed. The free sheet's HSE06 band edges, with spin–orbit shifts from r²SCAN in VASP, are placed by the electrostatic potential at the sheet's innermost atoms. The values are the cells' weighted mean.", "check_against_measurements": {"summary": "Against published spectra of 18 monolayers on clean conductors (such as those of Bruix et al.), hole barriers were 0.20 eV off (root mean square, and 0.64 at worst), and the change from one channel to another 0.13 eV off, while three monolayer transistors' electron barriers (Xing et al. and Liu et al.) were 0.16 to 0.63 eV under the calculated ones. The change from one contact to another is much less sure: in those spectra it was 0.23 eV off, no better than predicting no change (0.20), and in devices, mostly of thicker flakes that were calculated as one sheet, it was 0.34 eV off against 0.42, a gain that rests on one laboratory's series, with only 5 of 14 large calculated changes measured at half their size or more. One more measured contact gave no result, as its relaxation didn't settle. A later comparison, with one spectrum each of MoSSe, WSSe, PtTe₂, phosphorene, arsenene and PbI₂ (such as that of Sakano et al.), was worse: their hole barriers were 0.38 eV off (0.73 for phosphorene), and a change of channel 0.41 eV, against 0.73 for predicting none. Beyond those, only the dichalcogenides of Mo and W, PtSe₂, InSe and GaSe were compared. The other properties, the metallic compounds and most of the other contacts weren't.", "properties": {"electron barrier": {"bar": "missed, with an error of 0.23 eV in a change of contact in spectra, against 0.20 for predicting no change, though it met the bar in devices and, over all the spectra, for a change of channel", "least_change_taken_as_resolved": "0.45 eV"}, "hole barrier": {"bar": "missed, with an error of 0.23 eV in a change of contact in spectra, against 0.20 for predicting no change, though it met the bar in devices and, over all the spectra, for a change of channel", "least_change_taken_as_resolved": "0.45 eV"}}, "failed": {"a barrier's change between two contacts, against spectra": "an error in a change of 0.23 eV, against a bar of 0.40 and 0.20 for predicting no change, though it beat that against devices"}}, "limits": "This is an ideal, clean and static contact to an undoped sheet, unlike a metal that is evaporated straight onto one. The free sheet's edges are moved rigidly, which leaves out the contact's screening of the gap and the mixing of their states. Barriers read from transistors can be far lower. Only pure Fe, Co and Ni have spin, and no charge density wave is looked for, though a contact's free top layer can relax into one. The sheet can shift one thin slab's work function by up to about 0.3 eV.", "definitions": "The electron barrier is the sheet's conduction edge less the Fermi level, and the hole barrier the Fermi level less its valence edge. The spacing is between the two facing planes of atoms. The work of separation parts the two without letting either relax.", "free_sheet": {"structure": "2H", "lattice_A": [3.299, 3.299], "ionisation_energy_eV": 5.229, "electron_affinity_eV": 3.48}, "values": {"electron_barrier_eV": 0.48, "hole_barrier_eV": 1.269, "work_function_of_slab_underside_eV": 3.666, "vacuum_level_change_on_adding_sheet_eV": 0.314, "rigid_work_of_separation_J_per_m2": 0.379, "spacing_between_outer_planes_A": 3.118}, "cells": [{"contact_thickness": "6 planes", "contact_strains": [0.004, -0.0197], "area_A2": 94.24, "weight": 0.5, "values": {"electron_barrier_eV": 0.515, "hole_barrier_eV": 1.234, "work_function_of_slab_underside_eV": 3.712, "vacuum_level_change_on_adding_sheet_eV": 0.304, "rigid_work_of_separation_J_per_m2": 0.375, "spacing_between_outer_planes_A": 3.11}, "largest_force_eV_per_A": 0.038, "structure_from_learned_potential": {"cell_A": [[-1.649, 8.57, 0.0], [-9.896, -5.714, 0.0], [0.0, 0.0, 27.224]], "symbols": ["W", "Se", "Se", "W", "Se", "Se", "W", "Se", "Se", "W", "Se", "Se", "W", "Se", "Se", "W", "Se", "Se", "W", "Se", "Se", "W", "Se", "Se", "W", "Se", "Se", "W", "Se", "Se", "Tl", "Tl", "Tl", "Tl", "Tl", "Tl", "Tl", "Tl", "Tl", "Tl", "Tl", "Tl", "Tl", "Tl", "Tl", "Tl", "Tl", "Tl", "Tl", "Tl", "Tl", "Tl", "Tl", "Tl", "Tl", "Tl", "Tl", "Tl", "Tl", "Tl"], "positions_A": [[-18.292, -3.232, 18.545], [-18.297, -1.334, 20.219], [-18.294, -1.332, 16.873], [-19.939, -0.38, 18.548], [-19.944, 1.525, 20.214], [-19.94, 1.525, 16.89], [-15.001, -3.241, 18.556], [-14.996, -1.329, 20.216], [-14.993, -1.332, 16.909], [-16.654, -0.38, 18.551], [-16.647, 1.527, 20.217], [-16.639, 1.526, 16.898], [-18.296, 2.484, 18.549], [-18.299, 4.382, 20.219], [-18.293, 4.383, 16.877], [-13.338, -0.372, 18.552], [-13.344, 1.526, 20.224], [-13.347, 1.526, 16.88], [-14.99, 2.477, 18.556], [-14.995, 4.384, 20.222], [-14.998, 4.38, 16.9], [-10.05, -0.381, 18.548], [-10.047, 1.526, 20.212], [-10.048, 1.528, 16.895], [-11.704, 2.479, 18.551], [-11.697, 4.385, 20.216], [-11.699, 4.388, 16.896], [-13.349, 5.342, 18.553], [-13.344, 7.242, 20.22], [-13.344, 7.242, 16.878], [-0.004, 0.044, 13.876], [-2.632, 2.344, 13.816], [-6.273, -1.725, 13.832], [-5.277, 4.6, 13.75], [-8.917, 0.552, 13.86], [-2.145, 5.485, 13.093], [-3.135, -0.815, 13.095], [-8.407, 3.687, 13.142], [-5.772, 1.428, 13.127], [-9.398, -2.562, 13.049], [-10.226, 1.714, 10.774], [-1.32, 1.143, 10.774], [-6.598, 5.714, 10.774], [-3.958, 3.428, 10.774], [-7.587, -0.571, 10.774], [-0.825, 4.285, 10.07], [-3.464, 6.571, 10.07], [-7.092, 2.571, 10.07], [-4.453, 0.286, 10.07], [-8.082, -3.714, 10.07], [-8.907, 0.571, 7.822], [-11.546, 2.857, 7.822], [-5.278, 4.571, 7.822], [-2.639, 2.286, 7.822], [-6.268, -1.714, 7.822], [-9.402, -2.571, 7.0], [-2.144, 5.428, 7.0], [-5.773, 1.428, 7.0], [-3.134, -0.857, 7.0], [-8.412, 3.714, 7.0]]}, "structure_after_dft": {"cell_A": [[-1.649, 8.57, 0.0], [-9.896, -5.714, 0.0], [0.0, 0.0, 27.224]], "symbols": ["W", "Se", "Se", "W", "Se", "Se", "W", "Se", "Se", "W", "Se", "Se", "W", "Se", "Se", "W", "Se", "Se", "W", "Se", "Se", "W", "Se", "Se", "W", "Se", "Se", "W", "Se", "Se", "Tl", "Tl", "Tl", "Tl", "Tl", "Tl", "Tl", "Tl", "Tl", "Tl", "Tl", "Tl", "Tl", "Tl", "Tl", "Tl", "Tl", "Tl", "Tl", "Tl", "Tl", "Tl", "Tl", "Tl", "Tl", "Tl", "Tl", "Tl", "Tl", "Tl"], "positions_A": [[-18.294, -3.231, 18.64], [-18.3, -1.33, 20.311], [-18.292, -1.325, 16.962], [-19.943, -0.376, 18.642], [-19.945, 1.529, 20.306], [-19.944, 1.528, 16.967], [-15.002, -3.24, 18.661], [-14.997, -1.327, 20.321], [-14.992, -1.333, 17.009], [-16.651, -0.375, 18.653], [-16.653, 1.528, 20.319], [-16.634, 1.53, 16.987], [-18.297, 2.483, 18.641], [-18.305, 4.381, 20.314], [-18.293, 4.386, 16.964], [-13.34, -0.372, 18.656], [-13.34, 1.529, 20.324], [-13.349, 1.529, 16.974], [-14.992, 2.477, 18.664], [-14.994, 4.387, 20.325], [-15.003, 4.378, 16.997], [-10.05, -0.377, 18.642], [-10.048, 1.53, 20.307], [-10.054, 1.534, 16.978], [-11.702, 2.486, 18.648], [-11.696, 4.39, 20.313], [-11.704, 4.393, 16.976], [-13.349, 5.343, 18.651], [-13.342, 7.245, 20.317], [-13.352, 7.243, 16.967], [-0.014, -0.02, 13.891], [-2.612, 2.344, 13.879], [-6.304, -1.772, 13.892], [-5.288, 4.588, 13.79], [-8.872, 0.546, 13.89], [-2.134, 5.448, 12.892], [-3.153, -0.822, 12.923], [-8.415, 3.675, 12.898], [-5.75, 1.402, 12.924], [-9.401, -2.592, 12.892], [-10.226, 1.714, 10.844], [-1.32, 1.143, 10.844], [-6.598, 5.714, 10.844], [-3.958, 3.428, 10.844], [-7.587, -0.571, 10.844], [-0.825, 4.285, 9.819], [-3.464, 6.571, 9.819], [-7.092, 2.571, 9.819], [-4.453, 0.286, 9.819], [-8.082, -3.714, 9.819], [-8.907, 0.571, 7.793], [-11.546, 2.857, 7.793], [-5.278, 4.571, 7.793], [-2.639, 2.286, 7.793], [-6.268, -1.714, 7.793], [-9.402, -2.571, 6.792], [-2.144, 5.428, 6.792], [-5.773, 1.428, 6.792], [-3.134, -0.857, 6.792], [-8.412, 3.714, 6.792]]}}, {"contact_thickness": "8 planes", "contact_strains": [0.004, -0.0197], "area_A2": 94.24, "weight": 0.5, "values": {"electron_barrier_eV": 0.445, "hole_barrier_eV": 1.305, "work_function_of_slab_underside_eV": 3.621, "vacuum_level_change_on_adding_sheet_eV": 0.325, "rigid_work_of_separation_J_per_m2": 0.382, "spacing_between_outer_planes_A": 3.126}, "largest_force_eV_per_A": 0.01, "structure_from_learned_potential": {"cell_A": [[-1.649, 8.57, 0.0], [-9.896, -5.714, 0.0], [0.0, 0.0, 30.507]], "symbols": ["W", "Se", "Se", "W", "Se", "Se", "W", "Se", "Se", "W", "Se", "Se", "W", "Se", "Se", "W", "Se", "Se", "W", "Se", "Se", "W", "Se", "Se", "W", "Se", "Se", "W", "Se", "Se", "Tl", "Tl", "Tl", "Tl", "Tl", "Tl", "Tl", "Tl", "Tl", "Tl", "Tl", "Tl", "Tl", "Tl", "Tl", "Tl", "Tl", "Tl", "Tl", "Tl", "Tl", "Tl", "Tl", "Tl", "Tl", "Tl", "Tl", "Tl", "Tl", "Tl", "Tl", "Tl", "Tl", "Tl", "Tl", "Tl", "Tl", "Tl", "Tl", "Tl"], "positions_A": [[-9.526, -3.314, 21.833], [-9.534, -1.415, 23.505], [-9.532, -1.415, 20.162], [-11.179, -0.467, 21.835], [-11.182, 1.442, 23.498], [-11.177, 1.44, 20.182], [-6.24, -3.32, 21.84], [-6.232, -1.408, 23.5], [-6.233, -1.408, 20.196], [-7.893, -0.457, 21.838], [-7.883, 1.447, 23.503], [-7.88, 1.45, 20.18], [-9.532, 2.404, 21.835], [-9.535, 4.302, 23.507], [-9.53, 4.303, 20.16], [-4.574, -0.454, 21.834], [-4.58, 1.445, 23.506], [-4.583, 1.446, 20.162], [-6.228, 2.396, 21.839], [-6.23, 4.303, 23.503], [-6.237, 4.3, 20.185], [-1.291, -0.465, 21.832], [-1.285, 1.443, 23.496], [-1.28, 1.443, 20.181], [-2.94, 2.397, 21.834], [-2.936, 4.301, 23.5], [-2.934, 4.303, 20.173], [-4.584, 5.26, 21.834], [-4.582, 7.158, 23.504], [-4.582, 7.159, 20.155], [0.01, -0.016, 17.153], [-2.62, 2.367, 17.203], [-6.27, -1.724, 17.038], [-5.259, 4.629, 17.091], [-8.9, 0.526, 17.138], [-2.133, 5.46, 16.249], [-3.146, -0.771, 16.368], [-8.392, 3.672, 16.337], [-5.764, 1.453, 16.341], [-9.382, -2.618, 16.305], [-10.226, 1.714, 14.071], [-1.32, 1.143, 14.071], [-6.598, 5.714, 14.071], [-3.958, 3.428, 14.071], [-7.587, -0.571, 14.071], [-0.825, 4.285, 13.187], [-3.464, 6.571, 13.187], [-7.092, 2.571, 13.187], [-4.453, 0.286, 13.187], [-8.082, -3.714, 13.187], [-8.907, 0.571, 11.064], [-11.546, 2.857, 11.064], [-5.278, 4.571, 11.064], [-2.639, 2.286, 11.064], [-6.268, -1.714, 11.064], [-9.402, -2.571, 10.103], [-2.144, 5.428, 10.103], [-5.773, 1.428, 10.103], [-3.134, -0.857, 10.103], [-8.412, 3.714, 10.103], [-7.587, -0.571, 8.006], [-10.226, 1.714, 8.006], [-3.958, 3.428, 8.006], [-1.32, 1.143, 8.006], [-6.598, 5.714, 8.006], [-8.082, -3.714, 7.0], [-10.721, -1.428, 7.0], [-4.453, 0.286, 7.0], [-3.464, 6.571, 7.0], [-7.092, 2.571, 7.0]]}, "structure_after_dft": {"cell_A": [[-1.649, 8.57, 0.0], [-9.896, -5.714, 0.0], [0.0, 0.0, 30.507]], "symbols": ["W", "Se", "Se", "W", "Se", "Se", "W", "Se", "Se", "W", "Se", "Se", "W", "Se", "Se", "W", "Se", "Se", "W", "Se", "Se", "W", "Se", "Se", "W", "Se", "Se", "W", "Se", "Se", "Tl", "Tl", "Tl", "Tl", "Tl", "Tl", "Tl", "Tl", "Tl", "Tl", "Tl", "Tl", "Tl", "Tl", "Tl", "Tl", "Tl", "Tl", "Tl", "Tl", "Tl", "Tl", "Tl", "Tl", "Tl", "Tl", "Tl", "Tl", "Tl", "Tl", "Tl", "Tl", "Tl", "Tl", "Tl", "Tl", "Tl", "Tl", "Tl", "Tl"], "positions_A": [[-9.524, -3.313, 21.84], [-9.532, -1.412, 23.511], [-9.526, -1.41, 20.166], [-11.176, -0.463, 21.84], [-11.179, 1.445, 23.503], [-11.174, 1.442, 20.173], [-6.237, -3.316, 21.853], [-6.23, -1.404, 23.512], [-6.232, -1.405, 20.201], [-7.888, -0.452, 21.85], [-7.882, 1.452, 23.514], [-7.874, 1.453, 20.181], [-9.528, 2.405, 21.842], [-9.534, 4.304, 23.514], [-9.526, 4.306, 20.165], [-4.572, -0.452, 21.847], [-4.574, 1.449, 23.514], [-4.582, 1.448, 20.169], [-6.225, 2.398, 21.852], [-6.227, 4.307, 23.513], [-6.238, 4.304, 20.189], [-1.284, -0.461, 21.838], [-1.282, 1.447, 23.502], [-1.279, 1.447, 20.174], [-2.934, 2.402, 21.84], [-2.931, 4.305, 23.506], [-2.934, 4.307, 20.167], [-4.58, 5.262, 21.842], [-4.576, 7.162, 23.511], [-4.582, 7.162, 20.163], [0.013, 0.02, 17.075], [-2.642, 2.318, 17.086], [-6.277, -1.744, 16.979], [-5.256, 4.6, 17.028], [-8.931, 0.529, 17.076], [-2.146, 5.452, 16.205], [-3.131, -0.819, 16.245], [-8.404, 3.671, 16.239], [-5.779, 1.429, 16.253], [-9.403, -2.587, 16.204], [-10.226, 1.714, 14.084], [-1.32, 1.143, 14.084], [-6.598, 5.714, 14.084], [-3.958, 3.428, 14.084], [-7.587, -0.571, 14.084], [-0.825, 4.285, 13.13], [-3.464, 6.571, 13.13], [-7.092, 2.571, 13.13], [-4.453, 0.286, 13.13], [-8.082, -3.714, 13.13], [-8.907, 0.571, 11.106], [-11.546, 2.857, 11.106], [-5.278, 4.571, 11.106], [-2.639, 2.286, 11.106], [-6.268, -1.714, 11.106], [-9.402, -2.571, 10.103], [-2.144, 5.428, 10.103], [-5.773, 1.428, 10.103], [-3.134, -0.857, 10.103], [-8.412, 3.714, 10.103], [-7.587, -0.571, 8.048], [-10.226, 1.714, 8.048], [-3.958, 3.428, 8.048], [-1.32, 1.143, 8.048], [-6.598, 5.714, 8.048], [-8.082, -3.714, 7.102], [-10.721, -1.428, 7.102], [-4.453, 0.286, 7.102], [-3.464, 6.571, 7.102], [-7.092, 2.571, 7.102]]}}], "run_times": ["starting structure from the learned potential PET-MAD, 2 runs (60 to 70 atoms): 34 s each on 16 vCPUs (Intel Xeon).", "r²SCAN+rVV10 relaxation in our DFT code, 2 runs (60 to 70 atoms): 312 to 724 s each on 16 vCPUs (AMD EPYC, Intel Xeon).", "r²SCAN+rVV10 single point in our DFT code (60 atoms): 112 s on 16 vCPUs (AMD EPYC).", "r²SCAN+rVV10 single points on the whole and its two parts in our DFT code, 2 runs (60 to 70 atoms): 111 to 192 s each on 16 vCPUs (AMD EPYC, Intel Xeon).", "r²SCAN+rVV10 single point in our DFT code (70 atoms): 78 s on 60 vCPUs (AMD EPYC)."]}